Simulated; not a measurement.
{"formula": "Mg3MnS4", "space_group": "P2/c", "property": "effective masses", "method": {"name": "r²SCAN without spin–orbit coupling or phonons, as the bare bands' conductivity masses, averaged over each edge's carriers at 300 K", "program": "The DFT code and BoltzTraP2 26.3.1", "known_error": "We have no test on magnets, whose masses depend strongly on the functional."}, "notes": ["A carrier's mass is the harmonic mean over directions.", "The distance to the next band is the least at one k-point, among the states within 0.1 eV of the edge.", "The moments are held in their order, which a real crystal may have lost at 300 K. Another order, even of nearly the same energy, can halve or double a heavy mass.", "The remaining notes are on the crystal's structure and ground state.", "r²SCAN can choose the wrong magnetic order, or give one to a crystal that really has none."], "caution": "Some of these results are doubtful; see the notes after them.", "structure": {"cell": {"a": 6.371, "b": 7.359, "c": 6.372, "beta": 109.46}, "sites": [["Mg", "2e", 0, 0.1249, 0.25], ["Mg", "2e", 0, 0.6254, 0.25], ["Mg", "2f", 0.5, 0.3746, 0.25], ["Mn", "2f", 0.5, 0.8741, 0.25], ["S", "4g", 0.2502, 0.3751, 0.4999], ["S", "4g", 0.2503, 0.1247, 0.0001]], "relaxed_in": "r²SCAN", "starting_structure": "a calculated one from the Alexandria database"}, "values": {"electron_mass_mₑ": 2.4, "electron_masses_by_direction_mₑ": {"at 4° from c": 1.7, "along b": 2.9, "at 4° from the normal to the bc plane": 3.2}, "electron_density_of_states_mass_mₑ": 4.3, "effective_density_of_conduction_states_at_300_K_per_cm3": 2.2e+20, "distance_to_the_next_conduction_band_of_its_spin_eV": 0.0, "hole_mass_mₑ": 2.1, "hole_masses_by_direction_mₑ": {"along [10−1]": 1.0, "along [101]": 3.6, "along b": 6.4}, "hole_density_of_states_mass_mₑ": 4.0, "effective_density_of_valence_states_at_300_K_per_cm3": 2e+20, "distance_to_the_next_valence_band_of_its_spin_eV": 0.05}, "ground_state": {"method": "r²SCAN", "program": "dft", "energy_above_hull_meV_per_atom": 19, "magnetic_order": "antiferromagnetic"}, "notes_on_the_results": {"notes": ["Two bands of one spin meet at the conduction bottom.", "The magnetic cell is twice as large as the crystal's primitive cell. That folds the bands, so the next band can be the same one, brought from another wavevector.", "The remaining notes are on the crystal's structure and ground state.", "Without a U, the gap in r²SCAN of a compound with moments on an open d shell can be several times too narrow."]}, "run_times": {"this_property": ["r²SCAN single point with band energies, 7 runs (32 atoms, 64 k-points, spin-polarised): from 19 s (bands at 1 k-point) to 2.6 min (bands at 320 k-points) on 16 vCPUs (AMD EPYC), summing to 11 min.", "BoltzTraP2, band interpolation and Boltzmann transport (32 atoms, 24 bands, 646 irreducible k-points): 20 s on 4 vCPUs (Intel Xeon).", "Together these used 2.9 vCPU-hours."]}}